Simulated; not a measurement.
{"formula": "Y3CTe2", "space_group": "Immm", "property": "orbital make-up of the electronic states", "method": {"name": "r²SCAN+rVV10, with Löwdin's projections of the states", "program": "our DFT code", "known_error": "In our tests on 61 crystals, our DFT code and VASP agreed within 0.05 eV on a centre and 1 point on a share nine times in ten, but another choice of orbitals often changes a share by 10 to 60% of itself, and typically moves a centre by 0.1 eV, or by 0.3 for an early metal's d and 0.7 for a metal's p."}, "notes": ["Our DFT code projects the states on free atoms' orbitals, made orthogonal by Löwdin's method, and our own script averages over energy, so counts and shares are approximate.", "A shell's centre is the mean energy of the middle 80% of its filled states, over all its element's atoms, and its marks are the means around their 10% and 90% points. Its count includes its share of the bonds, so a formally empty shell has one too.", "Energies are from the Fermi level, and states are counted down to −17 eV. A shell may have gaps between its marks, so its centre is a mean and needn't be a level. Weight in a distant band can pull a mark far out, and the centre too.", "Densities of states are of both spins, and are converged to about 5%, except beside narrow peaks and in dips. Those at the Fermi level are averaged over about 0.1 eV, so beside a steep edge they take in its tail.", "The rest of the states lies in shells that aren't named, such as most elements' outer s, or in no orbital, as between the atoms. Most metals' empty p shells aren't projected on, so their neighbours' counts and shares take in part of that weight.", "The d shell of Y is wide enough to take in part of the neighbours' states, so its weight in the filled states and at the Fermi level can be too high.", "These states are calculated without spin–orbit coupling, which would split Te 5p."], "structure": {"cell": {"a": 3.865, "b": 5.828, "c": 13.121}, "sites": [["Y", "2a", 0, 0, 0], ["Y", "4i", 0, 0, 0.3776], ["C", "2d", 0.5, 0, 0.5], ["Te", "4j", 0.5, 0, 0.1796]], "relaxed_in": "r²SCAN+rVV10", "starting_structure": "a calculated one from the Alexandria database"}, "values": {"filled_shells": {"Y 4d": {"electrons_per_atom": 2.0, "centre_eV": null, "lower_mark_eV": null, "upper_mark_eV": -0.7}, "C 2p": {"electrons_per_atom": 3.4, "centre_eV": -2.07, "lower_mark_eV": -2.9, "upper_mark_eV": -1.5}, "Te 5s": {"electrons_per_atom": 1.6, "centre_eV": -12.33, "lower_mark_eV": -12.9, "upper_mark_eV": -11.2}, "Te 5p": {"electrons_per_atom": 4.5, "centre_eV": -3.97, "lower_mark_eV": null, "upper_mark_eV": -2.3}}, "states_at_the_fermi_level_per_eV_per_atom": 0.36, "mean_states_per_eV_per_atom_in_ranges_from_the_fermi_level": {"−1.5 to 0 eV": 0.16, "−0.3 to 0 eV": 0.29, "0 to 0.3 eV": 0.39, "0 to 1.5 eV": 0.48}, "shares_at_the_fermi_level_percent": {"Y 4d": 84, "Te 5p": 7, "C 2p": 4, "the rest": 5}, "states_at_the_fermi_level_per_eV_per_atom_of_its_element": {"Y 4d": 0.61, "C 2p": 0.085, "Te 5s": 0.004, "Te 5p": 0.075}}, "ground_state": {"method": "r²SCAN+rVV10", "program": "our DFT code", "energy_above_hull_meV_per_atom": 70, "magnetic_order": "none"}, "notes_on_the_results": {"notes": ["Part of Y 4d lies far down, among the s bands, which pull its lower mark down to −9.2 eV, and can pull its centre too, which comes out at −3.25 eV, so neither is given as a value.", "Part of Te 5p lies far down, among the s bands, which pull its lower mark down to −5.4 eV, so that isn't given as a value.", "Within 1.5 eV of the Fermi level the density of states, per eV and atom and averaged over about 0.1 eV, is highest (0.61) at +1.30 eV. Within 1.5 eV of the Fermi level it is lowest (0.048) at −1.10 eV."]}, "run_times": {"this_property": ["Our DFT code, r²SCAN+rVV10 single point with density of states (6 atoms, 10×10×10 k-mesh, 18×18×18 k-mesh for the density of states): 53 s on 16 vCPUs (Intel Xeon)."]}}